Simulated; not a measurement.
{"reaction": "GaH2(SMe) → GaH2 + SMe", "what": "Loss of SMe from dihydrido(methanethiolato)gallium as a radical, in the gas", "ligands": {"SMe": "methanethiolato"}, "about": "Each species is calculated as one uncharged molecule in vacuum, in its lowest form found, whatever its form in a real solid, liquid or vapour. Molecules are chosen to fill series, and some have never been made.", "series": ["Loss of SMe from MH2(SMe) as a radical, in the gas", "Loss of X from GaH2X as a radical, in the gas", "Loss of SMe from Ga(SMe)Z2 as a radical, in the gas"], "method": {"program": "The DFT code, in Gaussian basis sets, with all electrons and scalar relativity (X2C).", "structures": "Shapes, conformers and spins were searched with the learned potential OrbMol-v2. The lowest few of each spin were then relaxed in PBE0-D3(BJ), which also gave the harmonic vibrations. That used x2c-TZVPPall on C and H, and the energies' basis on other atoms.", "energies": "Single points on those structures, each with a search for lower electronic states, in x2c-TZVPPall (quadruple zeta from K on) with added diffuse functions, and with no counterpoise correction. Open shells are unrestricted, and so is a singlet where that lowers it. Each species has the spin that is lowest in ωB97M-V, which is the main method. ωB97M(2) is a double hybrid.", "CCSD(T)": "On restricted Hartree–Fock orbitals, in x2c-TZVPPall, plus MP2's change on going to x2c-QZVPPall with added diffuse functions. Hf to Hg instead have cc-pwCVTZ-PP and cc-pwCVQZ-PP, with core potentials. The valence is correlated, with any shells just under it, and the rest is frozen. It isn't extrapolated to a complete basis.", "thermal_terms": "An ideal gas at 1 bar, of rigid rotors with PBE0-D3(BJ)'s unscaled harmonic vibrations. The entropy of modes under about 100 cm⁻¹ is damped by Grimme's formula. Only one conformer counts, so entropies and free energies of floppy molecules are rough. All the methods share these terms, and the spin–orbit shift.", "charges_and_bond_orders": "Intrinsic charges and spin populations come from the DFT code's own form of intrinsic atomic orbitals, and bond orders are Wiberg–Mayer indices in similar orbitals.", "spin_orbit_coupling": "Only degenerate radicals' first-order lowering is counted, from their PBE0 orbitals, or for a free atom from the DFT code's built-in PBE atom."}, "check_against_measurements": "This reaction counts as unchecked, as the check had too few cases like it. On 36 measured main-group bond enthalpies (nearly all to H, halogens or alkyls, and none of them to Ga or In), ωB97M-V is off by a mean of 10 kJ/mol (3.1%), and passes the marks that were set beforehand.", "check_of_the_search": "Of 139 random reactions that were searched again, with 2.5 times the effort and other random starts, 0 of 263 species and 2 of 32 saddles came out over 4 kJ/mol lower. The largest fall in a barrier was 41 kJ/mol (13%). The reaction enthalpies moved by a mean of 0.1 kJ/mol (0.04%). That leaves out 1 whose repeat hadn't ended.", "products_less_reactants": {"enthalpy_at_298_K_kJ_per_mol": {"ωB97M-V": 343.0, "PBE0-D3(BJ)": 339.9, "r²SCAN-D4": 337.8, "ωB97M(2)": 349.8, "CCSD(T)": 349.6}, "agreement": "The 5 values agree on its sign. They span 12 kJ/mol, or 4% of ωB97M-V's.", "its_parts_kJ_per_mol": {"ωB97M-V electronic energy": 359.4, "spin–orbit shift": -2.2, "PBE0-D3(BJ) zero-point energy": -18.4, "heating to 298 K": 4.2}, "PBE0-D3(BJ)_entropy_at_298_K_J_per_mol_K": 151, "ωB97M-V_Gibbs_energy_at_1_bar_kJ_per_mol": {"298 K": 298, "500 K": 267, "700 K": 236}, "D3(BJ)_dispersion's_part_of_PBE0's_value_kJ_per_mol": 6.0}, "the_broken_bond_in_PBE0-D3(BJ)": {"ligand": "SMe", "distances_Å": {"Ga–S": 2.175}, "bond_order": 1.21, "relaxed_force_constant_N_per_m": 225, "ligand's_intrinsic_charge_e": -0.16, "ligand's_Bader_charge_e": -0.44, "electronic_energy_to_part_the_unrelaxed_fragments_kJ_per_mol": 359, "their_relaxation_afterwards_kJ_per_mol": {"the rest": -2, "the ligand": -2}}, "ceilings_on_the_rate": {"method": "A rough ceiling, as no path was searched: the equilibrium constant, times the rate at which the two products would rejoin if every collision of hard spheres 5 Å across did so, and at most kT/h. A barrier to rejoining, a change of spin or the need to line up makes the real rate lower, perhaps by powers of ten. It's the forward rate alone, in the high-pressure limit, so a small molecule at a reactor's pressure can be far slower, and a surface far faster. The rates aren't checked against measurements, and an error of 10 kJ/mol changes one 8-fold at 300 °C. The methods share their entropies, whose error can be tenfold too, and isn't in the spread.", "200 °C": {"log10_of_the_rate_per_s": {"ωB97M-V": -20.0, "PBE0-D3(BJ)": -19.7, "r²SCAN-D4": -19.5, "ωB97M(2)": -20.8, "CCSD(T)": -20.8}, "spread_across_methods_in_powers_of_ten": 1.3, "in_ωB97M-V": {"set_by": "the products' parting", "ΔH_kJ_per_mol": 343, "log10_of_the_prefactor_of_exp(−ΔH/RT)_per_s": 17.8}}, "300 °C": {"log10_of_the_rate_per_s": {"ωB97M-V": -13.5, "PBE0-D3(BJ)": -13.2, "r²SCAN-D4": -13.0, "ωB97M(2)": -14.1, "CCSD(T)": -14.1}, "spread_across_methods_in_powers_of_ten": 1.1, "in_ωB97M-V": {"set_by": "the products' parting", "ΔH_kJ_per_mol": 342, "log10_of_the_prefactor_of_exp(−ΔH/RT)_per_s": 17.7}}, "400 °C": {"log10_of_the_rate_per_s": {"ωB97M-V": -8.8, "PBE0-D3(BJ)": -8.6, "r²SCAN-D4": -8.4, "ωB97M(2)": -9.4, "CCSD(T)": -9.3}, "spread_across_methods_in_powers_of_ten": 0.9, "in_ωB97M-V": {"set_by": "the products' parting", "ΔH_kJ_per_mol": 341, "log10_of_the_prefactor_of_exp(−ΔH/RT)_per_s": 17.6}}}, "species": [{"species": "GaH2(SMe)", "name": "dihydrido(methanethiolato)gallium", "formula": "CH5GaS", "spin": "singlet", "starts_relaxed": {"by the learned potential": 24, "by DFT, until clearly higher": 3}, "in_PBE0-D3(BJ)": {"bonds_to_the_centre": [{"ligand": "H", "count": 2, "distances_Å": {"Ga–H": 1.544}, "bond_order": 0.95, "relaxed_force_constant_N_per_m": 236, "ligand's_intrinsic_charge_e": -0.14}, {"ligand": "SMe", "count": 1, "distances_Å": {"Ga–S": 2.175}, "bond_order": 1.21, "relaxed_force_constant_N_per_m": 225, "ligand's_intrinsic_charge_e": -0.16}], "angles_degrees": {"H–Ga–H": [127], "H–Ga–S": [116, 117]}, "centre's_charge_e": {"intrinsic": 0.46, "Bader": 1.18}, "dipole_moment_D": 1.42, "highest_filled_level_eV": -7.12, "orbital_gap_eV": 5.74, "zero_point_energy_kJ_per_mol": 138.1, "entropy_at_298_K_J_per_mol_K": 318, "strongest_harmonic_infrared_bands_[cm⁻¹,km/mol]": [[591, 63], [715, 101], [739, 62], [1990, 118], [2022, 173]], "atoms_Å": "Ga 0.000 0.000 0.000; H -1.107 -1.015 -0.358; H -0.115 1.545 0.028; C 2.941 0.652 0.871; S 1.942 -0.827 0.523; H 3.303 0.601 1.896; H 2.359 1.563 0.741; H 3.792 0.670 0.191"}}, {"species": "GaH2", "name": "gallium dihydride", "formula": "H2Ga", "spin": "doublet", "⟨S²⟩_in_ωB97M-V": 0.752, "starts_relaxed": {"by the learned potential": 8, "by DFT, until clearly higher": 3}, "in_PBE0-D3(BJ)": {"bonds_to_the_centre": [{"ligand": "H", "count": 2, "distances_Å": {"Ga–H": 1.58}, "bond_order": 0.95, "relaxed_force_constant_N_per_m": 196, "ligand's_intrinsic_charge_e": -0.14}], "angles_degrees": {"H–Ga–H": [121]}, "centre's_charge_e": {"intrinsic": 0.29, "Bader": 0.75}, "centre's_intrinsic_spin_population": 0.84, "dipole_moment_D": 0.19, "highest_filled_level_eV": -5.59, "orbital_gap_eV": 3.2, "zero_point_energy_kJ_per_mol": 26.4, "entropy_at_298_K_J_per_mol_K": 225, "strongest_harmonic_infrared_bands_[cm⁻¹,km/mol]": [[737, 116], [1803, 93], [1872, 370]], "atoms_Å": "Ga 0.000 0.000 0.000; H -1.482 -0.367 0.408; H 0.833 -0.936 -0.963"}}, {"species": "SMe", "name": "methanethiyl radical", "formula": "CH3S", "smiles": "C[S]", "spin": "doublet", "⟨S²⟩_in_ωB97M-V": 0.753}], "run_times": ["search over shapes, conformers and spins, with the learned potential OrbMol-v2, 3 runs (3 to 8 atoms): 11 to 32 s each on 4 vCPUs (AMD EPYC, Intel Xeon).", "PBE0-D3(BJ) relaxations and vibrations, in the DFT code, 3 runs (3 to 8 atoms): 32 to 151 s each on 4 vCPUs (AMD EPYC).", "single points in four functionals, with PBE0's charges and bond orders, in the DFT code, 3 runs (3 to 8 atoms): 19 to 65 s each on 4 vCPUs (AMD EPYC).", "CCSD(T) in a triple-zeta basis, and MP2 in a quadruple-zeta one, in the DFT code (8 atoms): 20 s on 8 vCPUs (AMD EPYC).", "CCSD(T) in a triple-zeta basis, and MP2 in a quadruple-zeta one, in the DFT code, 2 runs (3 to 5 atoms): 11 to 15 s each on 4 vCPUs (AMD EPYC).", "PBE0-D3(BJ) single points of the two unrelaxed fragments, in the DFT code (3 atoms): 10 s on 4 vCPUs (AMD EPYC)."]}